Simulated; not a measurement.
{"formula": "K3ScZr2S6", "space_group": "C2/m", "property": "plasma frequency and Fermi velocity", "method": {"name": "r²SCAN", "program": "The DFT code and BoltzTraP2 26.3.1", "known_error": "In our tests on 28 metals, its plasma frequencies missed the measured ones by 13% in the median and were mostly too high, most of all in the magnets Fe and FeSn, at 1.7 and 2.6 times the measured."}, "notes": ["BoltzTraP2 interpolated the bands from 582 irreducible k-points. The sums over the Fermi surface are at 300 K, without spin–orbit coupling. The plasma frequency is Drude's, unscreened. All electrons are taken to have one mean free path λ, which isn't calculated. Correlations that make electrons heavier are left out."], "structure": {"cell": {"a": 6.534, "b": 11.315, "c": 7.674, "beta": 106.48}, "sites": [["K", "2a", 0, 0, 0], ["K", "4g", 0, 0.3334, 0], ["Sc", "2d", 0, 0.5, 0.5], ["Zr", "4h", 0, 0.1666, 0.5], ["S", "4i", 0.2331, 0, 0.6991], ["S", "8j", 0.2331, 0.3333, 0.6991]], "relaxed_in": "r²SCAN", "starting_structure": "a calculated one from the Alexandria database"}, "values": {"plasma_frequency_eV": 2.89, "rms_fermi_velocity_1e5_m_per_s": 4.24, "resistivity_times_mean_free_path_1e-16_ohm_m2": 25.4, "lowest_plasma_frequency_eV": 1.03, "highest_plasma_frequency_eV": 3.48, "resistivity_times_mean_free_path_along_best_axis_1e-16_ohm_m2": 17.5, "resistivity_times_mean_free_path_along_worst_axis_1e-16_ohm_m2": 192}, "ground_state": {"method": "r²SCAN", "program": "dft", "energy_above_hull_meV_per_atom": 13, "magnetic_order": "none"}, "notes_on_the_results": {"notes": ["The plasma frequency is 3.48 eV along b, 3.45 along a and 1.03 normal to the ab plane, with a root mean square of 2.89. On their own k-mesh, these sums have 0.40 states per eV and atom at the Fermi level.", "The resistivity times λ is 17.5 × 10⁻¹⁶ Ω m² along b, 17.9 along a and 192 normal to the ab plane, with a harmonic mean of 25.4."]}, "run_times": {"this_property": ["r²SCAN single point with band energies, 5 runs (12 atoms, 180 k-points): from 18 s (bands at 88 k-points) to 2.8 min (bands at 582 k-points) on 16 vCPUs (Intel Xeon), summing to 4.3 min.", "BoltzTraP2, band interpolation and Boltzmann transport, 3 runs (12 atoms, 3 bands): from 2 s (88 irreducible k-points) to 3 s (582 irreducible k-points) on 4 vCPUs (AMD EPYC), summing to 7 s.", "Together these used 70 vCPU-minutes."]}}